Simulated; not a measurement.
{"formula": "Mg6In5Ge", "space_group": "P2/m", "property": "orbital make-up of the electronic states", "method": {"name": "r²SCAN, with Löwdin's projections of the states", "program": "our DFT code", "known_error": "In our tests on 61 crystals, our DFT code and VASP agreed within 0.05 eV on a centre and 1 point on a share nine times in ten, but another choice of orbitals often changes a share by 10 to 60% of itself, and typically moves a centre by 0.1 eV, or by 0.3 for an early metal's d and 0.7 for a metal's p."}, "notes": ["Our DFT code projects the states on free atoms' orbitals, made orthogonal by Löwdin's method, and our own script averages over energy, so counts and shares are approximate.", "A shell's centre is the mean energy of the middle 80% of its filled states, over all its element's atoms, and its marks are the means around their 10% and 90% points. Its count includes its share of the bonds, so a formally empty shell has one too.", "Energies are from the Fermi level, and states are counted down to −17 eV. A shell may have gaps between its marks, so its centre is a mean and needn't be a level. Weight in a distant band can pull a mark far out, and the centre too.", "Densities of states are of both spins, and are converged to about 5%, except beside narrow peaks and in dips. Those at the Fermi level are averaged over about 0.1 eV, so beside a steep edge they take in its tail.", "The rest of the states lies in shells that aren't named, such as most elements' outer s, or in no orbital, as between the atoms. Most metals' empty p shells aren't projected on, so their neighbours' counts and shares take in part of that weight.", "These states are calculated without spin–orbit coupling, which would split In 5p."], "values": {"filled_shells": {"In 5s": {"electrons_per_atom": 1.5, "centre_eV": -5.47, "lower_mark_eV": -8.5, "upper_mark_eV": -1.4}, "In 5p": {"electrons_per_atom": 2.8, "centre_eV": -3.07, "lower_mark_eV": -7.0, "upper_mark_eV": -0.6}, "Ge 4s": {"electrons_per_atom": 1.8, "centre_eV": -8.01, "lower_mark_eV": -9.8, "upper_mark_eV": -2.6}, "Ge 4p": {"electrons_per_atom": 3.4, "centre_eV": -2.85, "lower_mark_eV": -6.0, "upper_mark_eV": -0.7}}, "states_at_the_fermi_level_per_eV_per_atom": 0.35, "mean_states_per_eV_per_atom_in_ranges_from_the_fermi_level": {"−1.5 to 0 eV": 0.36, "−0.3 to 0 eV": 0.35, "0 to 0.3 eV": 0.35, "0 to 1.5 eV": 0.38}, "shares_at_the_fermi_level_percent": {"In 5p": 49, "In 5s": 12, "Ge 4p": 9, "Ge 4s": 2, "the rest": 29}, "states_at_the_fermi_level_per_eV_per_atom_of_its_element": {"In 5s": 0.097, "In 5p": 0.41, "Ge 4s": 0.068, "Ge 4p": 0.38}}, "structure": {"cell": {"a": 5.329, "b": 6.484, "c": 7.675, "beta": 93.27}, "sites": [["Mg", "2i", 0, 0.2576, 0], ["Mg", "4o", 0.3418, 0.2548, 0.675], ["In", "1d", 0.5, 0, 0], ["In", "2m", 0.1633, 0, 0.3344], ["In", "2n", 0.1635, 0.5, 0.3349], ["Ge", "1e", 0.5, 0.5, 0]], "relaxed_in": "r²SCAN", "starting_structure": "a calculated one from the Alexandria database"}, "ground_state": {"method": "r²SCAN", "program": "our DFT code", "energy_above_hull_meV_per_atom": 72, "magnetic_order": "none"}, "notes_on_the_results": {"notes": ["Within 1.5 eV of the Fermi level the density of states, per eV and atom and averaged over about 0.1 eV, is highest (0.41) at +1.20 eV. Within 1.5 eV of the Fermi level it is lowest (0.34) at −0.35 eV."]}, "run_times": {"this_property": ["Our DFT code, r²SCAN single point with density of states (12 atoms, 210 k-points, 1,170-point k-mesh for the density of states): 43 s on 16 vCPUs (AMD EPYC)."]}}